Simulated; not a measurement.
{"formula": "FePO4", "space_group": "Cmcm", "property": "surface energy and band edges", "of": {"face": "(1 1 2)", "termination": "O, with O at 0.17 Å, O at 0.35 Å and PO at 0.51 Å beneath it as cut"}, "method": {"name": "r²SCAN+U (U = 2.5 eV on Fe) on a slab, with HSE06 for the band edges that are marked so", "program": "dft", "known_error": "Magnets with a gap are untested, and on ten faces of other crystals ionisation energies were on average 0.8 eV too low in r²SCAN and 0.4 eV off in HSE06, and up to 1.7 and 1.1 too low. No slab in those tests had a U."}, "notes": ["The slab was started in the crystal's magnetic order, and no other was tried at the face.", "The band edges are the crystal's own, and leave out the face's states in the gap.", "The moments are sizes, for each element's outermost atoms, however deep those lie. Each is within a sphere whose radius is about 0.4 of its atom's shortest bond, so a change in that bond at the face changes the value by that alone.", "The cut breaks 7.9 Fe–O (2.10 Å) and 4.0 P–O (1.52 Å) bonds per nm², for the two new faces together.", "With a U, the d or f electrons at a face may have several states, and no other was sought.", "The slab is bare and stoichiometric. A learned potential (PET-OMat) chose its cut and starting positions, from which r²SCAN+U relaxed it, with its middle held. A reconstruction may have been missed.", "The remaining notes are on the crystal's structure and ground state.", "In our tests on oxides, the gap in r²SCAN with a U missed measured ones by 0.5 eV on average, and was about as often too wide as too narrow.", "r²SCAN+U can choose the wrong magnetic order, or give one to a crystal that really has none."], "caution": "Some of these results are doubtful; see the notes after them.", "values": {"surface_energy_J_per_m2": 0.59, "ionisation_energy_eV": 8.17, "electron_affinity_eV": 5.85, "ionisation_energy_hse06_eV": 9.04, "electron_affinity_hse06_eV": 5.65, "gap_at_face_eV": 2.17, "filled_surface_states_above_valence_top_eV": 0.15, "tensile_surface_stress_averaged_over_directions_N_per_m": 0.1, "outer_atoms_move_out_from_slab_middle_A": {"O": 0.01}, "moment_within_spheres_of_topmost_atoms_μB": {"Fe": 3.84}, "their_moment_within_spheres_in_the_crystal_μB": {"Fe": 3.98}}, "structure": {"cell": {"a": 5.233, "b": 7.805, "c": 6.363}, "sites": [["Fe", "4a", 0, 0, 0], ["P", "4c", 0, 0.3491, 0.25], ["O", "8f", 0, 0.2423, 0.0511], ["O", "8g", 0.2432, 0.4659, 0.25]], "relaxed_in": "r²SCAN+U (U = 2.5 eV on Fe)", "starting_structure": "a calculated one from the Materials Project", "slab": {"atoms": 84, "thickness_A": 18.0, "surface_cell": {"a": 4.7, "b": 10.83, "gamma": 96.0}}}, "ground_state": {"method": "r²SCAN+U", "program": "dft", "energy_above_hull_meV_per_atom": 0, "magnetic_order": "antiferromagnetic"}, "notes_on_the_results": {"notes": ["Relaxing forms new P–O bonds of 1.54 Å in place of severed ones.", "It moves O atoms by up to 1.8 Å, so the values are of a face that has rearranged, and may no longer end as it was cut.", "The remaining notes are on the crystal's structure and ground state.", "In rougher runs, whose k-points may differ, another magnetic order lies only 2.6 meV per Fe above the one that is given, and has a gap in r²SCAN+U that is about 0.3 eV narrower."]}, "run_times": {"this_property": ["The learned potential PET-OMat, first guess at the structure, which DFT may not use (12 atoms): 10 s on 4 vCPUs (AMD EPYC).", "The learned potential PET-OMat, screening and relaxations of candidate slabs, 3 runs (at most 96 atoms): from 82 s (1 face) to 5.0 min (13 faces) on 16 vCPUs, summing to 10 min.", "r²SCAN+U relaxation in a fixed cell, 6 runs (spin-polarised, cell with vacuum): from 64 s (60 atoms, 8 k-points, 7 steps) to 2.3 min (120 atoms, 6 k-points, 6 steps) on 16 vCPUs (AMD EPYC), summing to 9.0 min.", "r²SCAN+U single point, 9 runs (spin-polarised): from 13 s (24 atoms, 63 k-points) to 98 s (120 atoms, 9 k-points, cell with vacuum) on 16 vCPUs (AMD EPYC), summing to 7.1 min.", "r²SCAN+U single point, 3 runs (spin-polarised): from 26 s (12 atoms, 100 k-points) to 58 s (36 atoms, 6 k-points, cell with vacuum) on 4 vCPUs (AMD EPYC), summing to 1.9 min.", "r²SCAN+U single point with band energies, 3 runs (spin-polarised, cell with vacuum): from 99 s (60 atoms, 16 k-points, bands at 22 k-points) to 3.7 min (120 atoms, 9 k-points, bands at 17 k-points) on 16 vCPUs (AMD EPYC), summing to 7.2 min.", "r²SCAN+U single point with band energies (12 atoms, 64 k-points, bands at 1 k-point, spin-polarised): 14 s on 4 vCPUs (AMD EPYC).", "HSE06 single point (12 atoms, 64 k-points, spin-polarised): 24 s on 16 vCPUs (AMD EPYC).", "HSE06 single point, 2 runs (6 k-points, spin-polarised, cell with vacuum): 20 min (36 atoms) and 49 min (60 atoms) on 16 vCPUs (AMD EPYC).", "HSE06 single point, unfinished (72 atoms, 4 k-points, spin-polarised, cell with vacuum): 5.0 h on 16 vCPUs (AMD EPYC).", "Together these used 107 vCPU-hours.", "These runs were for 3 cuts of its faces together."]}}